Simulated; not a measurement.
{"formula": "K2Mn3V2O8(CO3)", "space_group": "P6_3/m", "property": "lattice thermal conductivity", "of": {"temperature_K": 300}, "method": {"name": "the phonons' Boltzmann equation with three-phonon, four-phonon and isotope scattering but none by spins, and wave-like tunnelling between branches, on forces from r²SCAN+U", "program": "The DFT code, phono3py 4.13 and FourPhonon 1.3, with our own scripts for the force constants", "known_error": "In our test of r²SCAN near 300 K on 44 crystals that are bonded in three dimensions, it lay typically 13% above single crystals' measured values and 50% above polycrystals', and one in ten was off by a factor of 2. None of those was a metal or a magnet, or held hydrogen."}, "notes": ["The conductivity is a mean over directions, for the perfect lattice as it is at 0 K, whether or not that survives to this temperature.", "The force constants were fitted to the forces in 38 randomly displaced supercells, with Born charges found by perturbation theory with PBEsol+U, on the crystal as relaxed in that, with a U of 3.9 eV on Mn and 2.4 eV on V.", "The forces are those of the antiferromagnetic state that was calculated, at 0 K. Heat that the spins carry is left out, and so is their scattering of phonons. That scattering would lower the lattice's part, above all where the spins are disordered. In our test at 300 K, MnF₂, MnO and MnTe, and NiO and Fe₂O₃ with a U, came out at 0.7 to 1.4 times their measured conductivities, but Cr₂O₃ at 3.4 times.", "The strongest bonds set the cubic forces' share, which says little of a loosely held atom.", "The carriers' medians are weighted by the heat that each mode carries, and that of the free path needn't be the product of the other two. These medians follow whichever modes still carry the heat, so more scattering can raise them.", "Branches are counted from the lowest at each wavevector.", "The phonons' mesh has 147 wavevectors, and a listed mode's share of the heat is that of all its equivalent wavevectors together. The modes nearest Γ also stand for the longer waves that the mesh misses, so their shares, and those of the lowest frequencies, depend on the mesh.", "Tunnelling between branches is in the conductivity, and is left out of the shares of the heat and of the medians.", "An element's sites are numbered in the order in which the structure lists them.", "The heat capacity and the diffusivity too are the vibrations' alone.", "Wavevectors q are in the reciprocal axes of the conventional cell.", "The remaining notes are on the crystal's structure and ground state.", "In our tests on oxides of divalent Mn or Ni, the gap in r²SCAN with a U was mostly too narrow, by up to 1.8 eV.", "r²SCAN+U can choose the wrong magnetic order, or give one to a crystal that really has none."], "caution": "The crystal's structure or ground state is in some doubt; see the notes after the results.", "structure": {"cell": {"a": 5.187, "c": 22.362}, "sites": [["K", "4f", "1/3", "2/3", 0.6583], ["Mn", "2a", 0, 0, 0.25], ["Mn", "4f", "1/3", "2/3", 0.004], ["V", "4e", 0, 0, 0.08], ["C", "2c", "1/3", "2/3", 0.25], ["O", "4e", 0, 0, 0.1556], ["O", "6h", 0.0667, 0.4427, 0.25], ["O", "12i", 0.0101, 0.6893, 0.5548]], "relaxed_in": "r²SCAN+U (U = 1.7 eV on Mn and 1 eV on V)", "starting_structure": "a measured one from the Crystallography Open Database"}, "values": {"conductivity_W_per_m_K": 2.3, "conductivity_by_axis_W_per_m_K": {"a": 2.3, "b": 2.3, "c": 2.4}, "isotopically_pure_conductivity_W_per_m_K": 2.3, "conductivity_in_100_nm_grains_W_per_m_K": 2.0, "conductivity_by_axis_within_one_100_nm_grain_W_per_m_K": {"a": 1.9, "b": 1.9, "c": 2.0}, "frequency_below_which_heat_is_carried_in_100_nm_grains_cm-1": {"50%": 65, "90%": 202}, "percent_of_heat_by_the_lowest_three_branches_in_100_nm_grains": 33, "lattice_thermal_diffusivity_mm2_per_s": 1.0, "isochoric_heat_capacity_MJ_per_m3_K": 2.25, "heat_carriers": {"median_free_path_nm": 19, "median_speed_km_per_s": 2.8, "median_lifetime_ps": 6.0, "percent_of_heat_capacity_that_carries_half_the_heat": 0.67}, "frequency_below_which_heat_is_carried_cm-1": {"50%": 62, "90%": 173}, "percent_of_heat_by_frequency_cm-1": {"0 to 50": 33, "50 to 100": 45, "100 to 150": 9, "150 to 200": 4, "200 to 250": 2, "250 to 300": 1, "over 300": 5}, "percent_of_heat_by_branch": {"1": 14, "2": 16, "3": 6, "4": 6, "5": 23, "6": 2, "7 to 114": 33}, "modes_that_carry_the_most_heat": [{"branch": 5, "at": "q = (1/7, 0, 1/3)", "equivalent_wavevectors": 12, "frequency_cm-1": 65, "speed_km_per_s": 4.8, "lifetime_ps": 6.1, "percent_of_heat": 9.4}, {"branch": 5, "at": "q = (1/7, 0, 0)", "equivalent_wavevectors": 6, "frequency_cm-1": 60, "speed_km_per_s": 4.8, "lifetime_ps": 7.7, "percent_of_heat": 7.0}, {"branch": 1, "at": "q = (1/7, 0, 1/3)", "equivalent_wavevectors": 12, "frequency_cm-1": 36, "speed_km_per_s": 3.0, "lifetime_ps": 10, "percent_of_heat": 6.4}, {"branch": 2, "at": "q = (1/7, 0, 1/3)", "equivalent_wavevectors": 12, "frequency_cm-1": 37, "speed_km_per_s": 3.1, "lifetime_ps": 9.9, "percent_of_heat": 6.1}, {"branch": 2, "at": "q = (1/7, 0, 0)", "equivalent_wavevectors": 6, "frequency_cm-1": 33, "speed_km_per_s": 3.1, "lifetime_ps": 13, "percent_of_heat": 5.0}, {"branch": 5, "at": "q = (0, 0, 1/3)", "equivalent_wavevectors": 2, "frequency_cm-1": 32, "speed_km_per_s": 6.3, "lifetime_ps": 16, "percent_of_heat": 3.4}, {"branch": 1, "at": "q = (1/7, 0, 0)", "equivalent_wavevectors": 6, "frequency_cm-1": 31, "speed_km_per_s": 2.8, "lifetime_ps": 9.6, "percent_of_heat": 3.0}, {"branch": 3, "at": "q = (1/7, 0, 1/3)", "equivalent_wavevectors": 12, "frequency_cm-1": 44, "speed_km_per_s": 3.0, "lifetime_ps": 7.1, "percent_of_heat": 2.5}], "heat_capacity_weighted_anharmonic_linewidth_percent_of_frequency": 3.0, "cubic_forces_at_classical_thermal_displacements_percent_of_harmonic": 16, "four_phonon_percent_of_heat_carrying_phonons_scattering": 13, "tunnelling_percent_of_conductivity": 21}, "ground_state": {"method": "r²SCAN+U", "program": "dft", "energy_above_hull_meV_per_atom": 0, "magnetic_order": "antiferromagnetic", "kind_of_order_is_decided_in_this_method": false}, "notes_on_the_results": {"notes": ["The conductivity would be 14% higher without four-phonon scattering, and unchanged in the relaxation-time approximation.", "Our own correction for the longest sound waves, which phono3py's mesh samples poorly, gives 12% of the conductivity.", "The grains' walls are taken to scatter every phonon. The conductivity in grains includes 0.48 W/(m K) of tunnelling, which was calculated again with the walls' scattering added to the modes' widths. The values by axis within one grain include tunnelling.", "Tunnelling isn't calculated again for the mean values without four-phonon scattering and with one isotope of each element, but is held at 0.48 W/(m K).", "By the fitted force constants, the lowest optical mode at Γ is 36 cm⁻¹, moving the atoms mostly perpendicular to c, with 34% of its kinetic energy on O (27% on O3), 32% on Mn (32% on Mn2) and 26% on V; and the lowest mode of the waves that double the cell, at A, is 21 cm⁻¹, moving the atoms mostly perpendicular to c, with 33% of its kinetic energy on O (20% on O3), 31% on Mn (23% on Mn2), 20% on V and 13% on K. Under 40 cm⁻¹ the fit can be off by tens of cm⁻¹, and can hide a weak instability. A mode can be low because its atoms are heavy, so these shares needn't show which atom is held most loosely.", "A separate calculation of its harmonic spectrum, by frozen waves, found no imaginary mode at its own wavevectors.", "The remaining notes are on the crystal's structure and ground state.", "The magnetic order is undecided, since the lowest states are too close to rank with confidence.", "The gap depends on the order: in r²SCAN+U and on the same k-points, another state, with a net moment of 5.0 μB per formula unit, has a gap that is 0.06 eV narrower."]}, "run_times": {"this_property": ["Drawing of randomly displaced supercells: 3 s on 4 vCPUs (AMD EPYC).", "r²SCAN+U single point, 42 runs (spin-polarised): from 22 s (114 atoms, 3 k-points) to 1.9 min (190 atoms, 4 k-points) on 16 vCPUs (AMD EPYC), summing to 42 min.", "PBEsol+U single point (38 atoms, 25 k-points, spin-polarised): 32 s on 4 vCPUs (AMD EPYC).", "PBEsol+U single point (38 atoms, 98 k-points, spin-polarised): 29 s on 16 vCPUs (AMD EPYC).", "PBEsol+U relaxation (38 atoms, 25 k-points, spin-polarised, 5 steps): 20 s on 16 vCPUs (AMD EPYC).", "PBEsol+U single point with band energies, 3 runs (38 atoms, 98 k-points, spin-polarised): from 36 s (bands at 14 k-points) to 53 s (bands at 31 k-points) on 16 vCPUs (AMD EPYC), summing to 2.1 min.", "PBEsol+U DFPT permittivity and Born charges with their ground state (38 atoms, 54 k-points, further k-points of its own for the field's response, spin-polarised): 1.9 min on 16 vCPUs (AMD EPYC).", "phono3py and FourPhonon, phonon Boltzmann transport with three-phonon scattering and randomly sampled four-phonon processes, after a fit of force constants to given forces (38 atoms, 147 three-phonon q-points): 6.9 min on 16 vCPUs (AMD EPYC).", "Together these used 14 vCPU-hours."]}}